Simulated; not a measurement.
{"formula": "MnCo2NiGa4", "space_group": "R-3m", "property": "magnetic ordering temperature, exchange couplings and magnons", "method": {"name": "r²SCAN linear response, with a classical Monte Carlo", "program": "The DFT code and UppASD 6.0.2"}, "notes": ["The spins are turned slightly, with all the electrons free to relax, and the energy is mapped on E = −Σ J e·e over pairs of unit vectors, so a positive J favours parallel spins.", "The Curie–Weiss temperature is much rougher than an ordering temperature, and can have the wrong sign where couplings compete.", "A coupling's neighbours are the number of such pairs that an atom of its first site has, on average.", "The remaining notes are on the crystal's structure and ground state.", "r²SCAN puts the magnetic metals Cr, Fe and Co too low in energy beside many of their compounds, so one that has been made can seem unstable, most of all where that element is among its competing phases.", "A non-collinear magnetic order, of which none was calculated, may be lower.", "r²SCAN can give a metal moments that are too large, or that the real one lacks, and can choose the wrong order."], "caution": "Some of these results are doubtful; see the notes after them.", "structure": {"cell": {"a": 4.11, "c": 20.354}, "sites": [["Mn", "3a", 0, 0, 0], ["Co", "6c", 0, 0, 0.2516], ["Ni", "3b", 0, 0, 0.5], ["Ga", "6c", 0, 0, 0.1282], ["Ga", "6c", 0, 0, 0.3792]], "relaxed_in": "r²SCAN", "starting_structure": "a calculated one from the Alexandria database"}, "values": {"curie_temperature_K": 386, "mean_field_temperature_K": 801, "curie_weiss_temperature_K": 614, "model_keeps_the_order": true, "magnon_bandwidth_meV": 552, "spin_wave_stiffness_meV_Å2": 298, "exchange_stiffness_pJ_per_m": 6.8, "mean_spins_with_what_they_induce_μB": {"Mn": 3.41, "Co": 1.12}, "chief_couplings": [{"pair": "Mn–Co", "distance_Å": 2.9, "neighbours": 6, "J_meV": 48.0}, {"pair": "Mn–Co", "distance_Å": 5.03, "neighbours": 6, "J_meV": 5.4}, {"pair": "Mn–Co", "distance_Å": 6.57, "neighbours": 12, "J_meV": -3.3}, {"pair": "Co–Co", "distance_Å": 4.09, "neighbours": 3, "J_meV": -10.6}, {"pair": "Co–Co", "distance_Å": 4.11, "neighbours": 6, "J_meV": -5.0}, {"pair": "Co–Co", "distance_Å": 4.19, "neighbours": 3, "J_meV": 2.6}, {"pair": "Co–Co", "distance_Å": 5.87, "neighbours": 3, "J_meV": 6.0}, {"pair": "Mn–Mn", "distance_Å": 4.11, "neighbours": 6, "J_meV": 6.8}]}, "ground_state": {"method": "r²SCAN", "program": "dft", "energy_above_hull_meV_per_atom": 102, "magnetic_order": "ferromagnetic"}, "notes_on_the_results": {"notes": ["In this calculation it is a metal. The moment on Ni (0.27 μB) counts as induced, and not as a spin. Induced moments are by Hirshfeld's partitioning.", "All of one atom's couplings add up to: Mn +287, Co +134 meV. The model fades them out between 12 and 24 Å, and each sum is of the faded ones, though the chief couplings are given whole.", "In the model this order is stable against every small turn, so no spiral, canting or other order lies lower.", "Pairs with the small moments of Co carry 92% of the couplings. Such moments change their size as they turn, which the model leaves out, so the temperatures are rough. Couplings that oppose this order cancel 39% of those that favour it. The Monte Carlo's figure is sensitive to errors in that share.", "The magnons are from linear spin-wave theory without anisotropy. Their stiffness is the geometric mean of three principal values that run from 120 to 470 meV Å². The higher magnons would be broadened by the electrons' spin flips.", "The response is on a k-mesh of 864 points, with a smearing of 0.1 eV.", "A metal's distant couplings converge slowly. In our test on 142 metals of up to 16 atoms, by the force theorem, a k-mesh 1.5 times as fine, with the couplings faded out by 36 Å, changed the mean-field temperature by a median 1%. It changed those stiffnesses and magnon speeds that we would give as values by a median 3%, and one in ten by over 14%, and it reversed the order's stability against small turns in 9 of the metals."]}, "run_times": {"this_property": ["r²SCAN single point (8 atoms, 196 k-points, spin-polarised, light settings): 12 s on 4 vCPUs (Intel Xeon).", "r²SCAN single point with exchange couplings (8 atoms, 864 k-points, spin-polarised): 4.6 min on 8 vCPUs (Intel Xeon).", "UppASD, classical Heisenberg Monte Carlo temperature scan with the model's ground state and spin waves (3 spins and 2,637 couplings per cell, supercells of some thousands of spins): 11 min on 4 vCPUs (AMD EPYC).", "Together these used 81 vCPU-minutes."]}}